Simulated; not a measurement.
{"formula": "Cs2Dy2US6", "space_group": "C2/m", "property": "magnetic ground state among collinear orders", "method": {"name": "r²SCAN+rVV10", "program": "our DFT code", "known_error": "On compounds of Ce, Yb and the actinides in our tests, it told rightly whether a magnet has a net moment or is an antiferromagnet in 29 of 41, and gave moments to 30 of 43 that have no magnetic order. Its competing phases and elements may have used any of our builds. Put on one zero, their energies agreed within 0.13 meV per atom in nine of ten, but about one magnetic run in fifty ended in another state."}, "notes": ["The moments are spins alone, and a site's is that within a sphere whose radius is about 0.4 of its atom's shortest bond.", "The values with spin–orbit coupling rest on a further run, with no atom moved and the spins started along c. All the others leave it out. That run, and the one without it on the same k-points, are VASP's in r²SCAN, since our DFT code can't add it with our PAW files that hold 4f electrons in the core. VASP's hold them there too. A small change in an actinide's spin doesn't show that the coupling matters little.", "Dy is calculated as trivalent, with its 4f electrons held in the core, so their moment and levels are left out. Its PAW file is pslibrary's, regenerated with an added f projector that was set by agreement with VASP.", "A partly filled 5f shell has several states in r²SCAN, and a calculation can end in one that is up to 0.1 eV per atom above the lowest, with another gap and another ranking of the magnetic orders.", "The moments on uranium are the spins alone, without the orbital moment, which opposes the spin and is usually as large or larger. The real moments on uranium, and their order, may be quite different, or they may vanish.", "The fillings of the 5f orbitals in these states weren't compared, so some of the difference between them may not be a coupling of the spins.", "r²SCAN puts the filled 5f levels of uranium too high and the empty ones too low, so the real gap may be much wider than r²SCAN's.", "The ground state's values with spin–orbit coupling are our DFT code's without it, plus the changes that VASP finds in r²SCAN, since our DFT code can't add it with our PAW files that hold 4f electrons in the core."], "caution": "Some of these results are doubtful; see the notes after them.", "values": {"magnetic_order_without_4f_moments": "antiferromagnetic", "kind_of_order_is_decided_in_this_method": true, "net_moment_without_4f_moments_μB_per_formula_unit": 0.0, "site_moments_without_4f_moments_μB": {"U": [1.9, -1.9]}, "with_spin_orbit": {"sizes_of_spin_moments_without_4f_moments_μB": {"U": 1.8}}, "without_it_on_the_same_k_points": {"sizes_of_spin_moments_without_4f_moments_μB": {"U": 1.89}}, "list_of_orders": [{"order": "the ground state's order (spins opposed in 2/3 of the U–U pairs at 6.94 Å and none at 8.51 Å)", "energy_meV_per_magnetic_atom": -52}, {"order": "spins opposed in 2/3 of the U–U pairs at 6.94 Å and all at 8.51 Å", "energy_meV_per_magnetic_atom": -52}, {"order": "parallel spins", "energy_meV_per_magnetic_atom": 0}, {"order": "spins opposed in none of the U–U pairs at 6.94 Å and all at 8.51 Å", "energy_meV_per_magnetic_atom": 0.0}]}, "structure": {"cell": {"a": 6.945, "b": 12.071, "c": 8.494, "beta": 106.17}, "sites": [["Cs", "4g", 0, 0.1681, 0], ["Dy", "4h", 0, 0.3333, 0.5], ["U", "2c", 0, 0, 0.5], ["S", "4i", 0.2693, 0, 0.3218], ["S", "8j", 0.2253, 0.1659, 0.6786]], "relaxed_in": "r²SCAN+rVV10", "starting_structure": "a calculated one from the Alexandria database"}, "ground_state": {"method": "r²SCAN+rVV10", "program": "our DFT code", "energy_above_hull_meV_per_atom": 0}, "notes_on_the_results": {"notes": ["By their coarse meshes of k-points, the list's energies can be several meV off.", "Spins are opposed in all of the U–U pairs at 6.95 Å and in half at 6.96 Å. The spins form alternating (110) layers, 5.8 Å apart. With its spins parallel, the net moment is 2.00 μB per formula unit, which counts the spin outside the spheres too.", "This is the lowest state found from seven collinear starts. The list's distances and energies, per U, are from rougher runs with fewer k-points, on the structure relaxed from parallel spins. With the two compared states relaxed and with the full k-points, this state lies 56 meV per U below parallel spins. The list leaves out further states, from +0.1 up.", "In its magnetic order, a distortion strains the crystal by up to 0.3%, which is averaged out in the structure that is given."]}}